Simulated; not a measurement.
{"formula": "Pb3CuGe5O14", "space_group": "C2/c", "property": "band gap and magnetic moments under pressure", "method": {"name": "r²SCAN, from cells of slightly less and more volume with the shape and atoms relaxed, at 0 K", "program": "dft", "known_error": "In our tests of r²SCAN on nine mostly stiff crystals without moments, the gap's dE/d ln V was on average 1.0 eV from the measured one and its dE/dP 7 meV per GPa, though a soft crystal's error per GPa can be many times that, and those tests say nothing of a magnet's slopes."}, "notes": ["The slopes leave out spin–orbit coupling, which can change them.", "The remaining notes are on the crystal's structure and ground state.", "r²SCAN binds monovalent Cu in oxides too weakly against divalent Cu and the metal, by about 0.1 eV for each Cu atom in our test against measurement. So it makes Cu₂O unstable against CuO and Cu, though the real one is stable.", "r²SCAN can choose the wrong magnetic order, or give one to a crystal that really has none."], "caution": "Some of these results are doubtful; see the notes after them.", "structure": {"cell": {"a": 18.002, "b": 8.168, "c": 10.423, "beta": 124.29}, "sites": [["Pb", "4e", 0, 0.3512, 0.25], ["Pb", "8f", 0.1861, 0.0316, 0.4381], ["Cu", "4a", 0, 0, 0], ["Ge", "4e", 0, 0.7856, 0.25], ["Ge", "8f", 0.1237, 0.2948, 0.6537], ["Ge", "8f", 0.1623, 0.3182, 0.1326], ["O", "8f", 0.0548, 0.3806, 0.7056], ["O", "8f", 0.0637, 0.0654, 0.7133], ["O", "8f", 0.0767, 0.1707, 0.4872], ["O", "8f", 0.0977, 0.1966, 0.9677], ["O", "8f", 0.1505, 0.2725, 0.2814], ["O", "8f", 0.153, 0.4706, 0.5861], ["O", "8f", 0.2267, 0.2228, 0.8178]], "relaxed_in": "r²SCAN", "starting_structure": "a calculated one from the Materials Project"}, "values": {"gap_slope_with_pressure_meV_per_GPa": 7.4, "gap_slope_with_log_volume_eV": -0.58, "least_direct_gap_slope_with_log_volume_eV": -0.65, "log_moment_slope_with_log_volume": null, "hydrostatic_bulk_modulus_GPa": 78.1}, "ground_state": {"method": "r²SCAN", "program": "dft", "energy_above_hull_meV_per_atom": 4, "band_gap_eV": 1.81, "band_gap_with_spin_orbit_eV": 1.78, "magnetic_order": "ferromagnetic", "kind_of_order_is_decided_in_this_method": false}, "notes_on_the_results": {"notes": ["With 2% less and more volume (steps of 0.02 in ln V), and the shape and atoms relaxed, in the same magnetic order, the pressure changes by +1.61 and −1.52 GPa, which is a bulk modulus of 78.1 GPa. Each 1% of volume changes a by 0.24%, b by 0.42% and c by 0.33%, and the angles too.", "The r²SCAN gap changes by +10 meV when squeezed and by −14 meV when stretched, so dE/d ln V is −0.58 eV and dE/dP is 7.4 meV per GPa.", "The least direct gap changes by +10 meV when squeezed and by −16 meV when stretched, so its dE/d ln V is −0.65 eV and its dE/dP is 8.3 meV per GPa. The two sides differ, so that slope is rough.", "The moments are too weak for a slope, at 0.048 μB per atom. From the squeezed cell to the stretched one, the integral of the spin density's size is 0.049, 0.048 and 0.048 μB per atom.", "Its elastic constants didn't settle whether the structure is mechanically stable, and these results are for it with its symmetry kept.", "A slope of under 1 eV in the volume is within the method's error, so even its sign is unsure.", "The remaining notes are on the crystal's structure and ground state.", "The magnetic order is undecided, since the lowest states are too close to rank with confidence.", "Without a U, the gap in r²SCAN of a compound with moments on an open d shell can be several times too narrow."]}, "run_times": {"this_property": ["r²SCAN relaxation in a fixed cell, 7 runs (46 atoms, 72 k-points, spin-polarised): from 83 s (6 steps) to 3.9 min (7 steps) on 16 vCPUs, summing to 19 min.", "r²SCAN single point with band energies, 3 runs (46 atoms, 72 k-points, spin-polarised): from 29 s (bands at 29 k-points) to 61 s (bands at 28 k-points) on 16 vCPUs, summing to 2.0 min.", "Together these used 5.7 vCPU-hours."]}}